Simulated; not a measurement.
{"material": "amorphous La₅₉Al₂₂Ti₁₁Nb₈ oxide", "nominal_atomic_percent": {"Al": 8.35, "La": 22.39, "Nb": 3.04, "O": 62.05, "Ti": 4.17}, "how_its_cells_were_made": "The learned potential PET-MAD-S 1.6 cooled 6 melts of about 100 atoms (starting temperature 3500 to 3800 K) at 76 to 84 K/ps, with its pressure corrected to DFT's, to 45% of their starting temperature, and then to 300 K in a few ps. VASP, in r²SCAN+rVV10 without spin, then relaxed each glass's atoms and volume at 0 K. Springs kept the hot anions from pairing. So fast a quench leaves more disorder than a real glass has, and the composition may really crystallise or unmix.", "cell": "Number 1 of 6. One cell's values scatter about the glass's.", "atoms_in_the_cell": {"Al": 8, "La": 23, "Nb": 3, "O": 62, "Ti": 4}, "structure": {"method": "A learned potential's quench, last relaxed in r²SCAN+rVV10 by our DFT code.", "cubic_cell_side_angstrom": 11.32, "positions_angstrom": {"Al": [[0.7, 4.53, 4.34], [8.99, 6.45, 10.49], [2.43, 0.48, 6.94], [2.3, 4.5, 0.19], [3.25, 4.81, 3.04], [11.14, 0.55, 5.33], [10.49, 3.64, 10.79], [0.44, 5.88, 9.37]], "La": [[5.4, 1.29, 8.18], [11.14, 9.68, 2.92], [8.26, 1.3, 4.53], [0.29, 2.92, 7.45], [1.83, 0.69, 10.01], [5.26, 6.52, 5.42], [4.1, 2.29, 4.65], [3.22, 8.22, 8.23], [10.83, 5.97, 1.85], [3.51, 7.84, 1.92], [3.71, 4.38, 8.34], [0.96, 1.93, 2.16], [7.65, 8.2, 2.51], [7.63, 3.93, 9.49], [7.04, 4.34, 2.61], [9.41, 5.93, 5.36], [11.18, 9.09, 7.88], [5.36, 9.93, 10.63], [7.13, 7.67, 8.13], [9.03, 0.79, 8.41], [5.48, 10.01, 5.64], [8.59, 0.96, 0.75], [4.84, 2.51, 0.3]], "Nb": [[0.97, 9.11, 11.13], [8.79, 9.3, 5.46], [4.86, 11.04, 2.5]], "O": [[3.43, 6.37, 3.93], [1.44, 4.89, 8.35], [10.04, 5.84, 9.17], [1.04, 7.53, 9.62], [7.12, 6.24, 10.14], [10.59, 10.2, 5.67], [10.77, 9.7, 10.22], [7.43, 2.38, 7.28], [2.31, 3.84, 4.22], [8.04, 10.23, 3.95], [8.58, 5.99, 3.14], [10.81, 0.64, 3.58], [2.52, 9.64, 10.27], [8.14, 3.68, 4.92], [6.33, 4.3, 0.32], [8.84, 8.06, 9.52], [11.05, 4.35, 5.75], [3.72, 8.25, 5.81], [1.89, 8.87, 3.8], [11.25, 3.88, 2.9], [3.93, 9.95, 1.22], [2.27, 5.38, 1.7], [5.71, 4.4, 4.68], [4.07, 0.43, 6.31], [9.43, 7.42, 0.61], [1.26, 7.69, 6.61], [0.94, 10.71, 0.91], [8.05, 10.6, 10.06], [7.87, 2.19, 2.48], [11.29, 0.59, 8.5], [7.86, 10.59, 6.62], [0.61, 4.83, 10.92], [4.99, 3.15, 6.69], [2.05, 10.3, 7.73], [9.24, 4.75, 0.09], [9.33, 10.02, 1.35], [9.98, 1.53, 6.16], [3.4, 0.89, 2.72], [4.25, 0.67, 10.11], [10.0, 3.04, 9.2], [4.44, 3.66, 2.49], [5.66, 6.51, 1.74], [7.08, 8.08, 5.44], [7.33, 5.37, 6.97], [2.55, 1.92, 8.05], [5.22, 9.29, 3.35], [9.3, 7.96, 6.8], [7.57, 1.81, 10.21], [1.42, 1.11, 5.65], [4.56, 7.59, 10.79], [6.02, 0.35, 1.19], [0.66, 6.3, 4.14], [4.71, 6.39, 7.68], [10.75, 2.18, 0.42], [5.33, 3.19, 9.38], [0.99, 7.95, 1.3], [5.74, 0.62, 4.12], [2.36, 2.73, 0.21], [9.66, 8.19, 4.04], [5.41, 9.37, 8.18], [7.1, 8.79, 0.38], [3.82, 5.0, 10.77]], "Ti": [[8.79, 9.23, 11.0], [2.05, 7.55, 4.97], [5.52, 6.05, 11.28], [6.83, 3.8, 6.19]]}}, "density": {"method": "The volume that VASP's r²SCAN+rVV10 gave after the learned potential's quench.", "known_error": "It was 4% from the measured density (root mean square) in 45 oxide glasses and dense films.", "g_per_cm3": 5.58}, "thermal_conductivity": {"method": "Calculated by the harmonic theory of Allen and Feldman, in r²SCAN+rVV10 without spin, by our plane-wave PAW DFT code. That relaxed the cell's atoms again at its volume, to 0.003 eV/Å, and found its force constants by perturbation theory, at 500 eV and Γ. They were interpolated to 4×4×4 wavevectors, with the long-ranged forces of the Born charges. A mode's diffusivity sums its couplings to the others by the heat flux, and we gave that sum's delta function a Gaussian's standard deviation of 0.98 meV, which is four spacings of the lower half of the modes. The modes have Bose–Einstein statistics, and the structure is frozen at every temperature. Anharmonicity, the long free paths of sound waves, any electrons' heat and a film's interfaces are left out.", "known_error": "It usually reads low, and it failed its check on films. For about 55 bulk oxide glasses at room temperature, it gave a median 0.8 of the measured value, and 0.65 to 1.1 for eight in ten. About a quarter of those were measured as diffusivities, which we multiplied by our own heat capacities. For 19 oxide and nitride films the median was 0.8 too, but that range was 0.5 to 1.6, and it predicted the changes between one laboratory's films no better than assuming none. In–Zn and In–Ga–Zn oxides read 0.45 to 0.75, and no oxide of Hf or Zr could be checked. Other temperatures are nearly unchecked, and the cold values can be much lower still, as Si₃N₄'s was at 100 K.", "at_300_k_w_per_m_k": 0.751, "along_x_y_and_z_at_300_k_w_per_m_k": [0.705, 0.787, 0.762], "by_temperature_w_per_m_k": {"100 K": 0.395, "150 K": 0.534, "200 K": 0.634, "250 K": 0.703, "300 K": 0.751, "400 K": 0.811, "500 K": 0.843, "600 K": 0.862}}, "dielectric_response": {"method": "Perturbation theory in r²SCAN+rVV10 by our DFT code, on a shifted 2×2×2 mesh, with the ions' part from the harmonic modes at Γ. One soft mode can dominate that part in a cell.", "known_error": "These weren't themselves checked against measurements. In 356 oxide cells both constants were a median 2% above those of a method in VASP, whose static constant erred by about 25% against measured oxides. That one was 1.6 to 1.8 times too high for five of nine films with much La or Zr, and only 0.4 to 0.6 of the four highest measured constants, those of Nb₂O₅, SrTa₂O₆, LaLuO₃ and a bismuth borate.", "electronic_dielectric_constant": 4.17, "static_dielectric_constant": 22.9, "mean_born_charges_e": {"Al": 2.71, "La": 4.17, "Nb": 5.21, "O": -2.43, "Ti": 4.36}}, "run_times": ["r²SCAN+rVV10 relaxation, perturbation theory with a field and Allen–Feldman sums in our DFT code (100 atoms): 601 s on 16 vCPUs (AMD EPYC)."]}